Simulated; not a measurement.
{"material": "IrGa on BP(001)", "family": "metallic compounds on III–V and II–VI semiconductors", "design": {"semiconductor": "BP", "face": "(001)", "contact": "IrGa"}, "name": "IrGa on BP(001)", "semiconductor": "BP", "semiconductor_face": "(001)", "contact": "IrGa", "contact_structure": "relaxed from COD 1523837", "contact_space_group": "Pm-3m", "spin": "none, so any magnetic order is left out", "terminating_element": null, "segregated_element": null, "method": "Periodic cells of alternating semiconductor and contact, each with two interfaces and its own orientation of the contact, which takes the strain. The learned potential PET-MAD chose each cell's endings and arrangement. Our DFT code then relaxed all but the semiconductor's middle in r²SCAN (PAW, 480 eV). A barrier joins r²SCAN's Fermi level to the bulk's HSE06 band edges through the electrostatic potential in that middle, with spin–orbit coupling in the valence edge. It and the interface energy are means of the cell's two interfaces. The interface energy is against the bulk semiconductor and the strained contact, whose strain energy is the learned potential's, at the chemical potentials given, which are in the middle of any range that is left free, and against the pure element for any added atoms. That with no reservoir has each cell at the potentials that favour it least, of those that the two crystals allow. A relaxation has settled once its forces are under 0.12 eV/Å and the next step promises under 0.03 eV, or once they are under 0.35 eV/Å and two steps have gained under 0.03 eV.", "check_against_measurements": {"summary": "This method failed its comparison with measurements on such contacts. Against 47 published barriers of cleanly laid contacts on III–V crystals, nearly all pure metals and two on an antimony-covered face, it was 0.30 eV off (root mean square), and 0.19 eV too low on average. The difference between two contacts on one crystal was 0.22 eV off, which is worse than the 0.17 eV of predicting none, though the difference between two semiconductors under one metal did beat that. These compounds, the ordered alloys and interface energies are unchecked. So these values are this method's, and aren't known to be a real contact's.", "properties": {}}, "notes": ["every interface is clean and at 0 K; the search lets the outer 3 to 4 Å of each crystal mix, which for a reactive metal can take up most or all of the contact, as that may be only 11 Å thick", "the search is short and can miss the lowest arrangement, and the barriers have no image lowering or band bending", "the k-mesh is shifted to leave out the zone's centre, so states at a band's very edge aren't sampled; a negative barrier means that the Fermi level lies in the band, and its size is rough", "VASP supplied the band edges' small steps from the k-mesh to the true extrema, and the spin–orbit shift"], "caution": "Some of these results are doubtful; see the notes after them.", "electron_barrier_eV": 1.28, "hole_barrier_eV": 0.67, "hse06_band_gap_eV": 1.95, "interface_energy_J_per_m2": 0.64, "interface_energy_with_no_reservoir_J_per_m2": 1.24, "values_are": "means over the cells", "cells_without_a_result": 0, "barrier_standard_error_eV": 0.17, "barrier_standard_error_is": "from these cells' scatter", "chemical_potentials_against_the_elements_eV": {"B": -0.48, "P": -0.48, "Ir": -0.43, "Ga": -0.43}, "cells": [{"contact_face": "(100)", "contact_strains_percent": [5.9, 5.9], "area_angstrom2": 41.1, "formula": "B40Ga16Ir20P44", "electron_barrier_eV": 1.59, "hole_barrier_eV": 0.36, "interface_energy_J_per_m2": 0.03, "k_mesh": [4, 4, 1], "largest_force_eV_per_angstrom": 0.064, "relaxation_settled": true, "thickest_mixed_layer_angstrom": 0.0, "contact_atoms": 36, "contact_atoms_over_3.6_angstrom_from_the_semiconductors": 20, "structure_from_the_learned_potential": {"lattice_angstrom": [[6.409, 0.0, 0.0], [0.0, 6.409, 0.0], [1.583, 1.612, 37.423]], "species": ["Ir", "Ir", "Ir", "Ir", "Ga", "Ga", "Ga", "Ga", "Ir", "Ir", "Ir", "Ir", "P", "P", "P", "P", "B", "B", "B", "B", "P", "P", "P", "P", "B", "B", "B", "B", "P", "P", "P", "P", "B", "B", "B", "B", "P", "P", "P", "P", "B", "B", "B", "B", "P", "P", "P", "P", "B", "B", "B", "B", "P", "P", "P", "P", "B", "B", "B", "B", "P", "P", "P", "P", "B", "B", "B", "B", "P", "P", "P", "P", "B", "B", "B", "B", "P", "P", "P", "P", "B", "B", "B", "B", "P", "P", "P", "P", "B", "B", "B", "B", "P", "P", "P", "P", "Ir", "Ir", "Ir", "Ir", "Ga", "Ga", "Ga", "Ga", "Ir", "Ir", "Ir", "Ir", "Ga", "Ga", "Ga", "Ga", "Ir", "Ir", "Ir", "Ir", "Ga", "Ga", "Ga", "Ga"], "cartesian_positions_angstrom": [[1.621, 4.81, -14.715], [4.824, 1.604, -14.715], [1.619, 1.606, -14.715], [4.825, 4.809, -14.715], [3.22, 3.205, -13.25], [0.015, 3.205, -13.25], [0.015, 6.41, -13.25], [3.22, 6.41, -13.25], [1.612, 4.81, -11.87], [4.816, 1.605, -11.87], [1.612, 1.605, -11.87], [4.817, 4.81, -11.87], [1.606, 6.412, -10.209], [1.606, 3.208, -10.21], [4.81, 6.412, -10.21], [4.81, 3.208, -10.21], [3.208, 6.411, -9.077], [3.208, 3.206, -9.078], [6.412, 3.207, -9.078], [6.413, 6.411, -9.078], [3.207, 4.808, -7.943], [6.411, 1.604, -7.943], [3.207, 1.604, -7.942], [6.412, 4.808, -7.942], [1.604, 1.604, -6.804], [1.604, 4.808, -6.804], [4.809, 4.808, -6.803], [4.81, 1.604, -6.804], [1.604, 0.001, -5.67], [1.604, 3.205, -5.671], [4.808, 0.001, -5.671], [4.808, 3.205, -5.671], [3.206, 3.205, -4.534], [3.206, 0.0, -4.534], [6.41, 3.205, -4.534], [6.41, 0.0, -4.534], [3.205, 4.807, -3.399], [3.205, 1.602, -3.399], [6.409, 4.807, -3.399], [6.409, 1.602, -3.399], [4.807, 1.602, -2.266], [4.807, 4.807, -2.266], [1.602, 1.602, -2.266], [1.602, 4.807, -2.266], [4.807, 3.205, -1.133], [4.807, 0.0, -1.133], [1.602, 3.205, -1.133], [1.602, 0.0, -1.133], [0.0, 0.0, 0.0], [0.0, 3.205, 0.0], [3.205, 0.0, 0.0], [3.205, 3.205, 0.0], [0.0, 1.602, 1.133], [0.0, 4.807, 1.133], [3.205, 1.602, 1.133], [3.205, 4.807, 1.133], [1.602, 4.807, 2.266], [1.602, 1.602, 2.266], [4.807, 4.807, 2.266], [4.807, 1.602, 2.266], [1.602, 0.0, 3.399], [1.602, 3.205, 3.399], [4.807, 0.0, 3.399], [4.807, 3.205, 3.399], [3.204, 3.205, 4.535], [3.204, -0.001, 4.535], [-0.0, 3.205, 4.535], [-0.0, -0.0, 4.536], [3.203, 4.806, 5.672], [3.203, 1.602, 5.671], [-0.002, 4.806, 5.672], [-0.001, 1.602, 5.671], [4.805, 1.601, 6.807], [1.601, 4.806, 6.808], [1.601, 1.601, 6.807], [4.805, 4.806, 6.808], [1.6, 3.203, 7.943], [4.805, 3.203, 7.944], [4.805, -0.001, 7.944], [1.6, 6.408, 7.945], [6.407, 3.203, 9.079], [6.407, 6.407, 9.08], [3.202, 3.203, 9.078], [3.202, -0.002, 9.079], [6.406, 1.6, 10.218], [3.202, 1.6, 10.218], [6.406, 4.804, 10.218], [3.202, 4.804, 10.217], [1.6, 1.6, 11.351], [1.6, 4.804, 11.351], [4.804, 1.599, 11.351], [4.803, 4.804, 11.351], [1.599, 6.406, 12.484], [1.598, 3.201, 12.484], [4.803, 3.201, 12.484], [4.803, 6.405, 12.484], [3.202, 6.409, 14.144], [3.202, 3.204, 14.144], [6.406, 3.206, 14.144], [6.406, 0.001, 14.144], [4.806, 4.814, 15.519], [1.601, 1.609, 15.519], [4.806, 1.609, 15.519], [1.601, 4.814, 15.519], [3.202, 0.015, 16.988], [6.403, 3.227, 16.988], [3.199, 3.22, 16.988], [-0.002, 0.023, 16.988], [1.599, 4.82, 18.411], [1.599, 1.616, 18.411], [4.804, 4.82, 18.411], [4.804, 1.616, 18.411], [6.406, 3.221, 19.848], [6.408, 0.016, 19.848], [3.201, 3.218, 19.848], [3.203, 0.014, 19.848], [1.6, 4.818, 21.281], [1.6, 1.614, 21.281], [4.805, 4.818, 21.281], [4.805, 1.614, 21.281]]}, "structure_relaxed_in_r2scan": {"lattice_angstrom": [[6.409, 0.0, 0.0], [0.0, 6.409, 0.0], [1.592, 1.61, 37.446]], "species": ["Ir", "Ir", "Ir", "Ir", "Ga", "Ga", "Ga", "Ga", "Ir", "Ir", "Ir", "Ir", "P", "P", "P", "P", "B", "B", "B", "B", "P", "P", "P", "P", "B", "B", "B", "B", "P", "P", "P", "P", "B", "B", "B", "B", "P", "P", "P", "P", "B", "B", "B", "B", "P", "P", "P", "P", "B", "B", "B", "B", "P", "P", "P", "P", "B", "B", "B", "B", "P", "P", "P", "P", "B", "B", "B", "B", "P", "P", "P", "P", "B", "B", "B", "B", "P", "P", "P", "P", "B", "B", "B", "B", "P", "P", "P", "P", "B", "B", "B", "B", "P", "P", "P", "P", "Ir", "Ir", "Ir", "Ir", "Ga", "Ga", "Ga", "Ga", "Ir", "Ir", "Ir", "Ir", "Ga", "Ga", "Ga", "Ga", "Ir", "Ir", "Ir", "Ir", "Ga", "Ga", "Ga", "Ga"], "cartesian_positions_angstrom": [[1.611, 4.807, -14.727], [4.813, 1.603, -14.727], [1.608, 1.603, -14.727], [4.816, 4.808, -14.727], [3.21, 3.205, -13.24], [0.005, 3.205, -13.24], [0.005, 6.409, -13.24], [3.21, 6.409, -13.24], [1.607, 4.807, -11.901], [4.811, 1.602, -11.901], [1.606, 1.602, -11.901], [4.811, 4.807, -11.901], [1.605, 6.409, -10.21], [1.605, 3.205, -10.211], [4.809, 6.41, -10.211], [4.809, 3.205, -10.211], [3.207, 6.409, -9.089], [3.207, 3.204, -9.089], [6.411, 3.204, -9.089], [6.411, 6.409, -9.089], [3.206, 4.807, -7.947], [6.411, 1.602, -7.947], [3.206, 1.602, -7.946], [6.411, 4.806, -7.947], [1.604, 1.602, -6.809], [1.604, 4.806, -6.81], [4.808, 4.806, -6.81], [4.808, 1.602, -6.809], [1.603, -0.001, -5.674], [1.603, 3.204, -5.674], [4.808, -0.001, -5.674], [4.808, 3.204, -5.674], [3.205, 3.204, -4.536], [3.205, -0.0, -4.536], [6.41, 3.204, -4.536], [6.41, -0.0, -4.536], [3.205, 4.807, -3.399], [3.205, 1.602, -3.399], [6.409, 4.807, -3.399], [6.409, 1.602, -3.399], [4.807, 1.602, -2.266], [4.807, 4.807, -2.266], [1.602, 1.602, -2.266], [1.602, 4.807, -2.266], [4.807, 3.205, -1.133], [4.807, 0.0, -1.133], [1.602, 3.205, -1.133], [1.602, 0.0, -1.133], [0.0, 0.0, 0.0], [0.0, 3.205, 0.0], [3.205, 0.0, 0.0], [3.205, 3.205, 0.0], [0.0, 1.602, 1.133], [0.0, 4.807, 1.133], [3.205, 1.602, 1.133], [3.205, 4.807, 1.133], [1.602, 4.807, 2.266], [1.602, 1.602, 2.266], [4.807, 4.807, 2.266], [4.807, 1.602, 2.266], [1.602, 0.0, 3.399], [1.602, 3.205, 3.399], [4.807, 0.0, 3.399], [4.807, 3.205, 3.399], [3.205, 3.204, 4.537], [3.204, -0.0, 4.537], [-0.0, 3.205, 4.537], [-0.0, -0.0, 4.537], [3.204, 4.807, 5.675], [3.204, 1.602, 5.675], [-0.0, 4.807, 5.675], [-0.0, 1.602, 5.675], [4.807, 1.603, 6.812], [1.602, 4.807, 6.812], [1.602, 1.602, 6.812], [4.807, 4.807, 6.812], [1.602, 3.205, 7.949], [4.806, 3.205, 7.95], [4.806, 0.0, 7.949], [1.602, 6.41, 7.95], [6.409, 3.205, 9.085], [6.408, 6.41, 9.085], [3.204, 3.205, 9.085], [3.204, 0.001, 9.085], [6.408, 1.603, 10.223], [3.204, 1.603, 10.223], [6.408, 4.808, 10.223], [3.204, 4.808, 10.223], [1.601, 1.604, 11.364], [1.601, 4.808, 11.364], [4.806, 1.604, 11.364], [4.806, 4.808, 11.364], [1.6, 6.411, 12.486], [1.6, 3.206, 12.486], [4.805, 3.206, 12.486], [4.805, 6.411, 12.486], [3.203, 6.412, 14.176], [3.202, 3.207, 14.176], [6.407, 3.208, 14.176], [6.407, 0.004, 14.176], [4.804, 4.811, 15.515], [1.6, 1.606, 15.515], [4.804, 1.606, 15.515], [1.6, 4.811, 15.515], [3.202, 0.002, 17.002], [6.405, 3.215, 17.002], [3.2, 3.207, 17.002], [-0.002, 0.01, 17.002], [1.598, 4.813, 18.418], [1.598, 1.609, 18.418], [4.803, 4.813, 18.418], [4.803, 1.609, 18.418], [6.404, 3.213, 19.861], [6.406, 0.008, 19.861], [3.199, 3.209, 19.861], [3.201, 0.004, 19.861], [1.598, 4.814, 21.304], [1.598, 1.61, 21.304], [4.803, 4.814, 21.304], [4.803, 1.61, 21.304]]}}, {"contact_face": "(210)", "contact_strains_percent": [5.9, -5.3], "area_angstrom2": 41.1, "formula": "B36Ga18Ir18P40", "electron_barrier_eV": 1.24, "hole_barrier_eV": 0.71, "interface_energy_J_per_m2": 1.0, "rough_electron_barriers_at_the_semiconductors_upper_and_lower_faces_from_the_field_in_its_middle_eV": [1.01, 1.47], "k_mesh": [4, 4, 1], "largest_force_eV_per_angstrom": 0.109, "relaxation_settled": true, "thickest_mixed_layer_angstrom": 0.0, "contact_atoms": 36, "contact_atoms_over_3.6_angstrom_from_the_semiconductors": 24, "structure_from_the_learned_potential": {"lattice_angstrom": [[6.409, 0.0, 0.0], [0.0, 6.409, 0.0], [-0.006, 1.293, 35.168]], "species": ["Ir", "Ir", "Ga", "Ga", "Ga", "Ga", "Ir", "Ir", "Ir", "Ir", "P", "P", "P", "P", "B", "B", "B", "B", "P", "P", "P", "P", "B", "B", "B", "B", "P", "P", "P", "P", "B", "B", "B", "B", "P", "P", "P", "P", "B", "B", "B", "B", "P", "P", "P", "P", "B", "B", "B", "B", "P", "P", "P", "P", "B", "B", "B", "B", "P", "P", "P", "P", "B", "B", "B", "B", "P", "P", "P", "P", "B", "B", "B", "B", "P", "P", "P", "P", "B", "B", "B", "B", "P", "P", "P", "P", "Ir", "Ir", "Ga", "Ga", "Ga", "Ga", "Ir", "Ir", "Ga", "Ga", "Ir", "Ir", "Ga", "Ga", "Ir", "Ir", "Ga", "Ga", "Ir", "Ir", "Ga", "Ga", "Ir", "Ir", "Ga", "Ga"], "cartesian_positions_angstrom": [[1.608, 0.605, -14.554], [4.814, 0.601, -14.554], [3.211, 2.935, -13.517], [0.006, 2.935, -13.517], [0.007, 6.381, -12.686], [3.21, 6.382, -12.686], [4.811, 4.634, -11.878], [1.607, 4.634, -11.878], [1.609, 1.746, -11.862], [4.813, 1.744, -11.86], [1.607, 6.382, -10.286], [4.812, 6.38, -10.285], [1.604, 3.199, -10.142], [4.808, 3.199, -10.142], [3.208, 6.395, -9.124], [0.004, 6.396, -9.123], [6.411, 3.221, -9.034], [3.206, 3.222, -9.033], [3.206, 1.584, -7.955], [0.002, 1.585, -7.955], [0.002, 4.826, -7.931], [3.206, 4.827, -7.93], [4.808, 1.59, -6.812], [1.604, 1.59, -6.812], [4.809, 4.82, -6.798], [1.604, 4.82, -6.798], [1.603, 0.003, -5.662], [1.603, 3.202, -5.681], [4.807, 0.003, -5.662], [4.808, 3.202, -5.681], [3.205, 3.204, -4.54], [3.205, 0.002, -4.529], [6.41, 3.204, -4.54], [6.41, 0.002, -4.53], [3.205, 4.807, -3.399], [3.205, 1.602, -3.399], [6.409, 4.807, -3.399], [6.409, 1.602, -3.399], [4.807, 1.602, -2.266], [4.807, 4.807, -2.266], [1.602, 1.602, -2.266], [1.602, 4.807, -2.266], [4.807, 3.205, -1.133], [4.807, 0.0, -1.133], [1.602, 3.205, -1.133], [1.602, 0.0, -1.133], [0.0, 0.0, 0.0], [0.0, 3.205, 0.0], [3.205, 0.0, 0.0], [3.205, 3.205, 0.0], [0.0, 1.602, 1.133], [0.0, 4.807, 1.133], [3.205, 1.602, 1.133], [3.205, 4.807, 1.133], [1.602, 4.807, 2.266], [1.602, 1.602, 2.266], [4.807, 4.807, 2.266], [4.807, 1.602, 2.266], [1.602, 0.0, 3.399], [1.602, 3.205, 3.399], [4.807, 0.0, 3.399], [4.807, 3.205, 3.399], [3.196, 3.201, 4.539], [3.196, 0.003, 4.532], [0.008, 3.201, 4.538], [0.009, 0.002, 4.531], [3.184, 4.812, 5.658], [3.196, 1.594, 5.686], [0.017, 4.812, 5.657], [0.006, 1.594, 5.684], [4.806, 4.818, 6.721], [4.806, 1.596, 6.811], [1.6, 1.592, 6.847], [1.6, 4.809, 6.843], [4.806, 3.27, 7.854], [4.805, 6.346, 7.908], [1.599, 3.193, 7.987], [1.599, 0.0, 8.027], [3.262, 3.242, 9.039], [6.347, 3.241, 9.046], [3.245, 6.359, 9.122], [6.363, 6.356, 9.128], [3.678, 1.617, 10.044], [5.932, 1.615, 10.049], [3.227, 4.769, 10.326], [6.381, 4.768, 10.343], [1.616, 4.554, 11.962], [4.782, 4.594, 12.046], [3.188, 2.482, 12.129], [0.009, 2.501, 12.13], [6.405, 6.339, 13.202], [3.2, 6.346, 13.208], [1.594, 1.904, 13.965], [4.807, 1.97, 14.013], [3.196, 3.865, 14.634], [0.004, 3.864, 14.644], [4.804, 5.767, 15.238], [1.598, 5.753, 15.246], [-0.006, 1.274, 15.993], [3.206, 1.274, 15.99], [4.803, 3.225, 16.698], [1.601, 3.2, 16.664], [0.003, 5.114, 17.351], [3.198, 5.115, 17.349], [4.806, 0.626, 17.944], [1.603, 0.63, 17.945], [-0.001, 2.598, 18.682], [3.206, 2.597, 18.683], [4.811, 4.512, 19.469], [1.606, 4.507, 19.446], [0.003, 0.026, 19.967], [3.203, 0.026, 19.967]]}, "structure_relaxed_in_r2scan": {"lattice_angstrom": [[6.409, 0.0, 0.0], [0.0, 6.409, 0.0], [-0.02, 1.347, 35.053]], "species": ["Ir", "Ir", "Ga", "Ga", "Ga", "Ga", "Ir", "Ir", "Ir", "Ir", "P", "P", "P", "P", "B", "B", "B", "B", "P", "P", "P", "P", "B", "B", "B", "B", "P", "P", "P", "P", "B", "B", "B", "B", "P", "P", "P", "P", "B", "B", "B", "B", "P", "P", "P", "P", "B", "B", "B", "B", "P", "P", "P", "P", "B", "B", "B", "B", "P", "P", "P", "P", "B", "B", "B", "B", "P", "P", "P", "P", "B", "B", "B", "B", "P", "P", "P", "P", "B", "B", "B", "B", "P", "P", "P", "P", "Ir", "Ir", "Ga", "Ga", "Ga", "Ga", "Ir", "Ir", "Ga", "Ga", "Ir", "Ir", "Ga", "Ga", "Ir", "Ir", "Ga", "Ga", "Ir", "Ir", "Ga", "Ga", "Ir", "Ir", "Ga", "Ga"], "cartesian_positions_angstrom": [[1.604, 0.468, -14.516], [4.81, 0.454, -14.518], [3.194, 2.923, -13.492], [0.014, 2.921, -13.493], [0.006, 6.384, -12.636], [3.202, 6.384, -12.638], [4.809, 4.617, -11.935], [1.604, 4.612, -11.93], [1.604, 1.757, -11.859], [4.808, 1.752, -11.863], [1.604, 6.372, -10.298], [4.808, 6.37, -10.299], [1.604, 3.218, -10.134], [4.808, 3.217, -10.14], [3.206, 6.39, -9.14], [0.002, 6.39, -9.14], [6.409, 3.228, -9.039], [3.207, 3.228, -9.039], [3.206, 1.583, -7.965], [0.001, 1.583, -7.965], [0.001, 4.83, -7.933], [3.206, 4.83, -7.933], [4.808, 1.59, -6.82], [1.603, 1.59, -6.82], [4.808, 4.823, -6.8], [1.603, 4.823, -6.8], [1.603, 0.004, -5.665], [1.603, 3.204, -5.684], [4.808, 0.004, -5.665], [4.808, 3.204, -5.685], [3.205, 3.203, -4.542], [3.205, 0.003, -4.531], [6.41, 3.203, -4.542], [6.409, 0.003, -4.531], [3.205, 4.807, -3.399], [3.205, 1.602, -3.399], [6.409, 4.807, -3.399], [6.409, 1.602, -3.399], [4.807, 1.602, -2.266], [4.807, 4.807, -2.266], [1.602, 1.602, -2.266], [1.602, 4.807, -2.266], [4.807, 3.205, -1.133], [4.807, 0.0, -1.133], [1.602, 3.205, -1.133], [1.602, 0.0, -1.133], [0.0, 0.0, 0.0], [0.0, 3.205, 0.0], [3.205, 0.0, 0.0], [3.205, 3.205, 0.0], [0.0, 1.602, 1.133], [0.0, 4.807, 1.133], [3.205, 1.602, 1.133], [3.205, 4.807, 1.133], [1.602, 4.807, 2.266], [1.602, 1.602, 2.266], [4.807, 4.807, 2.266], [4.807, 1.602, 2.266], [1.602, 0.0, 3.399], [1.602, 3.205, 3.399], [4.807, 0.0, 3.399], [4.807, 3.205, 3.399], [3.197, 3.204, 4.545], [3.195, 0.007, 4.537], [0.01, 3.204, 4.541], [0.011, 0.007, 4.533], [3.188, 4.82, 5.667], [3.201, 1.599, 5.697], [0.023, 4.819, 5.661], [0.011, 1.599, 5.688], [4.814, 4.827, 6.732], [4.818, 1.602, 6.82], [1.6, 1.6, 6.86], [1.602, 4.818, 6.854], [4.82, 3.28, 7.865], [4.823, 6.353, 7.927], [1.601, 3.21, 7.999], [1.601, 0.004, 8.039], [3.273, 3.259, 9.046], [6.352, 3.269, 9.079], [3.255, 6.362, 9.13], [6.375, 6.354, 9.173], [3.681, 1.628, 10.038], [5.944, 1.636, 10.066], [3.254, 4.784, 10.322], [6.378, 4.775, 10.416], [1.717, 4.546, 11.997], [4.707, 4.639, 12.141], [3.185, 2.468, 12.124], [-0.006, 2.573, 12.147], [6.399, 6.323, 13.174], [3.151, 6.374, 13.186], [1.575, 1.856, 13.944], [4.79, 1.917, 14.002], [3.168, 3.83, 14.547], [-0.023, 3.82, 14.611], [4.772, 5.703, 15.178], [1.57, 5.701, 15.206], [-0.023, 1.235, 15.935], [3.184, 1.244, 15.932], [4.782, 3.193, 16.642], [1.586, 3.17, 16.59], [-0.018, 5.054, 17.304], [3.182, 5.055, 17.297], [4.786, 0.572, 17.85], [1.585, 0.583, 17.862], [-0.021, 2.548, 18.628], [3.189, 2.55, 18.634], [4.793, 4.45, 19.387], [1.583, 4.443, 19.33], [-0.011, -0.032, 19.899], [3.18, -0.033, 19.897]]}}, {"contact_face": "(110)", "contact_strains_percent": [0.5, -5.3], "area_angstrom2": 61.6, "formula": "B60Ga35Ir29P66", "electron_barrier_eV": 1.01, "hole_barrier_eV": 0.94, "interface_energy_J_per_m2": 0.91, "rough_electron_barriers_at_the_semiconductors_upper_and_lower_faces_from_the_field_in_its_middle_eV": [1.09, 0.92], "k_mesh": [4, 4, 1], "largest_force_eV_per_angstrom": 0.105, "relaxation_settled": true, "thickest_mixed_layer_angstrom": 0.0, "contact_atoms": 64, "contact_atoms_over_3.6_angstrom_from_the_semiconductors": 50, "structure_from_the_learned_potential": {"lattice_angstrom": [[3.205, 6.409, 0.0], [-6.409, 6.409, 0.0], [-0.813, -3.919, 39.853]], "species": ["Ga", "Ga", "Ga", "Ga", "Ga", "Ir", "Ir", "Ir", "Ir", "Ir", "Ir", "Ga", "Ga", "Ga", "Ga", "Ga", "Ir", "P", "P", "P", "P", "P", "P", "B", "B", "B", "B", "B", "B", "P", "P", "P", "P", "P", "P", "B", "B", "B", "B", "B", "B", "P", "P", "P", "P", "P", "P", "B", "B", "B", "B", "B", "B", "P", "P", "P", "P", "P", "P", "B", "B", "B", "B", "B", "B", "P", "P", "P", "P", "P", "P", "B", "B", "B", "B", "B", "B", "P", "P", "P", "P", "P", "P", "B", "B", "B", "B", "B", "B", "P", "P", "P", "P", "P", "P", "B", "B", "B", "B", "B", "B", "P", "P", "P", "P", "P", "P", "B", "B", "B", "B", "B", "B", "P", "P", "P", "P", "P", "P", "B", "B", "B", "B", "B", "B", "P", "P", "P", "P", "P", "P", "B", "B", "B", "B", "B", "B", "P", "P", "P", "P", "P", "P", "Ir", "Ga", "Ga", "Ga", "Ga", "Ga", "Ir", "Ir", "Ir", "Ir", "Ir", "Ir", "Ga", "Ga", "Ga", "Ga", "Ga", "Ir", "Ir", "Ir", "Ir", "Ir", "Ga", "Ga", "Ga", "Ga", "Ga", "Ir", "Ir", "Ir", "Ir", "Ir", "Ga", "Ga", "Ga", "Ga", "Ga", "Ir", "Ir", "Ir", "Ir", "Ir", "Ga", "Ga", "Ga", "Ga", "Ga"], "cartesian_positions_angstrom": [[0.906, 8.309, -16.648], [-3.655, 10.878, -16.637], [-1.752, 7.05, -16.566], [0.218, 3.161, -16.562], [-4.256, 5.717, -16.52], [0.562, 5.697, -16.624], [-0.057, 0.555, -16.586], [-1.997, 4.426, -16.448], [-1.459, 9.595, -16.414], [-3.995, 8.371, -16.318], [-0.211, 7.54, -14.526], [-0.64, 5.114, -14.446], [1.955, 6.453, -14.421], [-5.256, 7.363, -14.403], [-3.256, 3.632, -14.434], [-2.953, 9.477, -14.259], [-2.995, 6.317, -14.186], [-3.306, 11.338, -12.704], [-3.116, 7.929, -12.503], [-3.217, 4.833, -12.447], [0.002, 8.118, -12.413], [0.061, 2.004, -12.428], [-0.035, 4.252, -12.394], [-1.663, 11.266, -11.426], [1.613, 4.742, -11.415], [-1.588, 1.644, -11.349], [-4.744, 8.065, -11.335], [-1.578, 8.023, -11.315], [-1.624, 4.717, -11.307], [1.6, 6.388, -10.284], [-4.827, 6.43, -10.251], [-1.636, 9.65, -10.224], [-1.568, 6.385, -10.227], [-4.742, 9.624, -10.174], [-1.63, 3.184, -10.129], [-3.206, 6.402, -9.107], [3.197, 6.406, -9.104], [0.019, 6.402, -9.092], [0.018, 3.205, -9.065], [-0.035, 9.618, -9.053], [-3.183, 9.63, -9.036], [0.0, 1.594, -7.948], [-3.198, 8.002, -7.947], [-0.013, 8.002, -7.943], [-3.209, 4.816, -7.941], [0.015, 4.81, -7.939], [-3.196, 11.233, -7.931], [1.6, 8.013, -6.812], [-4.805, 8.003, -6.811], [-1.599, 4.812, -6.81], [-1.605, 7.999, -6.802], [1.609, 4.814, -6.8], [-4.803, 4.819, -6.798], [-1.602, 3.206, -5.677], [-1.602, 6.406, -5.665], [-1.602, 9.612, -5.675], [-4.804, 6.412, -5.663], [1.605, 3.203, -5.676], [1.602, 6.414, -5.668], [3.205, 6.412, -4.533], [0.001, 3.204, -4.539], [0.001, 6.41, -4.533], [0.001, 9.614, -4.538], [-3.203, 6.409, -4.531], [-3.204, 9.613, -4.536], [0.0, 1.602, -3.399], [0.0, 4.807, -3.399], [0.0, 8.012, -3.399], [-3.205, 4.807, -3.399], [-3.205, 8.012, -3.399], [-3.205, 11.216, -3.399], [-1.602, 11.216, -2.266], [-4.807, 8.012, -2.266], [1.602, 4.807, -2.266], [1.602, 8.012, -2.266], [-1.602, 4.807, -2.266], [-1.602, 8.012, -2.266], [-4.807, 6.409, -1.133], [1.602, 3.205, -1.133], [1.602, 6.409, -1.133], [-1.602, 3.205, -1.133], [-1.602, 6.409, -1.133], [-1.602, 9.614, -1.133], [0.0, 9.614, 0.0], [-3.205, 6.409, 0.0], [-3.205, 9.614, 0.0], [3.205, 6.409, 0.0], [0.0, 3.205, 0.0], [0.0, 6.409, 0.0], [-3.205, 4.807, 1.133], [-3.205, 8.012, 1.133], [-3.205, 11.216, 1.133], [0.0, 1.602, 1.133], [0.0, 4.807, 1.133], [0.0, 8.012, 1.133], [1.602, 8.012, 2.266], [-1.602, 4.807, 2.266], [-1.602, 8.012, 2.266], [-1.602, 11.216, 2.266], [-4.807, 8.012, 2.266], [1.602, 4.807, 2.266], [-1.602, 3.205, 3.399], [-1.602, 6.409, 3.399], [-1.602, 9.614, 3.399], [-4.807, 6.409, 3.399], [1.602, 3.205, 3.399], [1.602, 6.409, 3.399], [3.206, 6.409, 4.523], [0.001, 3.21, 4.535], [-0.009, 6.422, 4.538], [0.001, 9.616, 4.537], [-3.2, 6.399, 4.54], [-3.204, 9.602, 4.533], [-0.004, 1.598, 5.659], [-0.015, 4.823, 5.668], [-0.013, 8.027, 5.685], [-3.202, 4.796, 5.685], [-3.194, 7.994, 5.679], [-3.192, 11.213, 5.645], [1.614, 4.833, 6.747], [-4.808, 7.965, 6.786], [-1.606, 1.635, 6.796], [-1.607, 11.175, 6.805], [-1.609, 4.82, 6.845], [-1.605, 8.022, 6.855], [1.594, 3.21, 7.809], [1.618, 6.446, 7.893], [-4.8, 6.325, 7.948], [-1.614, 3.211, 7.988], [-1.596, 6.428, 8.003], [-1.642, 9.621, 8.028], [0.073, 3.206, 8.986], [-3.339, 9.627, 9.066], [3.188, 6.383, 9.068], [0.073, 6.407, 9.076], [-3.212, 6.392, 9.137], [-0.028, 9.615, 9.184], [0.426, 1.613, 10.078], [-3.73, 11.226, 10.164], [0.27, 4.774, 10.159], [-3.708, 8.025, 10.178], [0.041, 7.97, 10.247], [-3.007, 4.812, 10.33], [-1.188, 4.595, 11.92], [-1.236, 7.126, 12.138], [-2.066, 2.208, 12.234], [0.619, 2.743, 12.259], [-3.876, 5.676, 12.31], [-3.039, 10.614, 12.313], [-3.501, 8.173, 12.487], [0.05, 7.647, 14.333], [-1.939, 11.522, 14.358], [-0.668, 2.559, 14.351], [1.977, 3.776, 14.455], [-2.471, 6.251, 14.466], [-0.187, 5.095, 14.276], [2.271, 6.369, 14.377], [-2.918, 3.784, 14.439], [-2.155, 8.882, 14.515], [-4.816, 7.612, 14.548], [1.066, 5.569, 16.602], [-0.865, 9.39, 16.686], [-5.981, 6.815, 16.674], [-1.502, 4.289, 16.603], [-3.4, 8.075, 16.706], [0.746, 2.988, 16.623], [-1.142, 6.824, 16.65], [-3.1, 10.662, 16.653], [1.391, 8.117, 16.614], [-3.752, 5.528, 16.662], [0.211, 7.28, 18.876], [-1.728, 11.112, 18.897], [-0.467, 2.209, 18.798], [-2.364, 6.003, 18.859], [-4.294, 9.857, 18.853], [-0.122, 4.74, 18.826], [-2.034, 8.564, 18.895], [2.439, 6.008, 18.838], [-2.694, 3.452, 18.848], [-4.621, 7.284, 18.875], [-0.67, 9.016, 21.132], [-5.804, 6.456, 21.026], [-1.335, 3.936, 21.043], [-3.217, 7.716, 21.05], [1.249, 5.199, 21.057], [-0.998, 6.462, 21.126], [-2.901, 10.308, 21.098], [1.576, 7.769, 21.061], [-3.577, 5.17, 21.113], [0.926, 2.626, 21.025]]}, "structure_relaxed_in_r2scan": {"lattice_angstrom": [[3.205, 6.409, 0.0], [-6.409, 6.409, 0.0], [-0.838, -3.819, 39.775]], "species": ["Ga", "Ga", "Ga", "Ga", "Ga", "Ir", "Ir", "Ir", "Ir", "Ir", "Ir", "Ga", "Ga", "Ga", "Ga", "Ga", "Ir", "P", "P", "P", "P", "P", "P", "B", "B", "B", "B", "B", "B", "P", "P", "P", "P", "P", "P", "B", "B", "B", "B", "B", "B", "P", "P", "P", "P", "P", "P", "B", "B", "B", "B", "B", "B", "P", "P", "P", "P", "P", "P", "B", "B", "B", "B", "B", "B", "P", "P", "P", "P", "P", "P", "B", "B", "B", "B", "B", "B", "P", "P", "P", "P", "P", "P", "B", "B", "B", "B", "B", "B", "P", "P", "P", "P", "P", "P", "B", "B", "B", "B", "B", "B", "P", "P", "P", "P", "P", "P", "B", "B", "B", "B", "B", "B", "P", "P", "P", "P", "P", "P", "B", "B", "B", "B", "B", "B", "P", "P", "P", "P", "P", "P", "B", "B", "B", "B", "B", "B", "P", "P", "P", "P", "P", "P", "Ir", "Ga", "Ga", "Ga", "Ga", "Ga", "Ir", "Ir", "Ir", "Ir", "Ir", "Ir", "Ga", "Ga", "Ga", "Ga", "Ga", "Ir", "Ir", "Ir", "Ir", "Ir", "Ga", "Ga", "Ga", "Ga", "Ga", "Ir", "Ir", "Ir", "Ir", "Ir", "Ga", "Ga", "Ga", "Ga", "Ga", "Ir", "Ir", "Ir", "Ir", "Ir", "Ga", "Ga", "Ga", "Ga", "Ga"], "cartesian_positions_angstrom": [[0.919, 8.296, -16.605], [-3.654, 10.834, -16.621], [-1.753, 7.009, -16.508], [0.217, 3.15, -16.556], [-4.308, 5.666, -16.452], [0.538, 5.682, -16.658], [-0.07, 0.535, -16.616], [-2.038, 4.408, -16.395], [-1.43, 9.522, -16.326], [-3.979, 8.329, -16.314], [-0.167, 7.464, -14.526], [-0.661, 5.067, -14.451], [1.976, 6.354, -14.464], [-5.32, 7.459, -14.425], [-3.263, 3.567, -14.34], [-2.964, 9.51, -14.257], [-3.055, 6.33, -14.21], [-3.309, 11.356, -12.666], [-3.123, 7.933, -12.515], [-3.214, 4.858, -12.435], [0.006, 8.042, -12.407], [0.068, 2.014, -12.395], [-0.038, 4.284, -12.361], [-1.668, 11.28, -11.427], [1.608, 4.76, -11.394], [-1.587, 1.644, -11.345], [-4.731, 8.068, -11.334], [-1.584, 8.017, -11.324], [-1.628, 4.733, -11.299], [1.596, 6.397, -10.261], [-4.825, 6.435, -10.242], [-1.636, 9.651, -10.231], [-1.574, 6.39, -10.214], [-4.745, 9.627, -10.17], [-1.632, 3.189, -10.132], [-3.206, 6.405, -9.1], [3.197, 6.414, -9.098], [0.013, 6.41, -9.082], [0.016, 3.207, -9.062], [-0.038, 9.62, -9.057], [-3.183, 9.636, -9.039], [-0.003, 1.599, -7.943], [-3.198, 8.007, -7.944], [-0.015, 8.009, -7.938], [-3.212, 4.818, -7.938], [0.014, 4.813, -7.936], [-3.197, 11.237, -7.93], [1.598, 8.017, -6.809], [-4.806, 8.006, -6.81], [-1.601, 4.813, -6.809], [-1.606, 8.002, -6.799], [1.609, 4.815, -6.798], [-4.805, 4.82, -6.796], [-1.603, 3.208, -5.674], [-1.604, 6.407, -5.664], [-1.603, 9.615, -5.671], [-4.804, 6.414, -5.662], [1.604, 3.204, -5.673], [1.602, 6.415, -5.667], [3.205, 6.412, -4.533], [-0.0, 3.205, -4.537], [0.0, 6.41, -4.533], [0.0, 9.615, -4.537], [-3.204, 6.409, -4.53], [-3.205, 9.613, -4.536], [0.0, 1.602, -3.399], [0.0, 4.807, -3.399], [0.0, 8.012, -3.399], [-3.205, 4.807, -3.399], [-3.205, 8.012, -3.399], [-3.205, 11.216, -3.399], [-1.602, 11.216, -2.266], [-4.807, 8.012, -2.266], [1.602, 4.807, -2.266], [1.602, 8.012, -2.266], [-1.602, 4.807, -2.266], [-1.602, 8.012, -2.266], [-4.807, 6.409, -1.133], [1.602, 3.205, -1.133], [1.602, 6.409, -1.133], [-1.602, 3.205, -1.133], [-1.602, 6.409, -1.133], [-1.602, 9.614, -1.133], [0.0, 9.614, 0.0], [-3.205, 6.409, 0.0], [-3.205, 9.614, 0.0], [3.205, 6.409, 0.0], [0.0, 3.205, 0.0], [0.0, 6.409, 0.0], [-3.205, 4.807, 1.133], [-3.205, 8.012, 1.133], [-3.205, 11.216, 1.133], [0.0, 1.602, 1.133], [0.0, 4.807, 1.133], [0.0, 8.012, 1.133], [1.602, 8.012, 2.266], [-1.602, 4.807, 2.266], [-1.602, 8.012, 2.266], [-1.602, 11.216, 2.266], [-4.807, 8.012, 2.266], [1.602, 4.807, 2.266], [-1.602, 3.205, 3.399], [-1.602, 6.409, 3.399], [-1.602, 9.614, 3.399], [-4.807, 6.409, 3.399], [1.602, 3.205, 3.399], [1.602, 6.409, 3.399], [3.206, 6.406, 4.525], [0.002, 3.206, 4.536], [-0.008, 6.417, 4.539], [0.002, 9.611, 4.537], [-3.199, 6.395, 4.539], [-3.203, 9.6, 4.534], [0.001, 1.594, 5.664], [-0.009, 4.815, 5.67], [-0.008, 8.02, 5.686], [-3.197, 4.791, 5.685], [-3.192, 7.989, 5.678], [-3.192, 11.208, 5.65], [1.616, 4.822, 6.753], [-4.802, 7.962, 6.79], [-1.602, 1.621, 6.801], [-1.603, 11.17, 6.806], [-1.602, 4.804, 6.843], [-1.601, 8.012, 6.848], [1.599, 3.202, 7.82], [1.625, 6.429, 7.904], [-4.79, 6.321, 7.948], [-1.609, 3.195, 7.993], [-1.583, 6.413, 7.99], [-1.635, 9.611, 8.017], [0.077, 3.193, 8.999], [-3.319, 9.619, 9.062], [3.2, 6.373, 9.076], [0.076, 6.378, 9.079], [-3.187, 6.374, 9.128], [-0.036, 9.596, 9.182], [0.441, 1.599, 10.069], [-3.706, 11.209, 10.154], [0.257, 4.752, 10.183], [-3.666, 8.009, 10.157], [0.016, 7.936, 10.244], [-3.027, 4.796, 10.316], [-1.234, 4.53, 11.975], [-1.232, 7.063, 12.155], [-2.057, 2.139, 12.237], [0.616, 2.711, 12.24], [-3.881, 5.637, 12.309], [-3.062, 10.621, 12.333], [-3.484, 8.173, 12.468], [0.088, 7.614, 14.358], [-1.91, 11.487, 14.391], [-0.613, 2.54, 14.364], [2.016, 3.732, 14.501], [-2.453, 6.241, 14.444], [-0.125, 5.081, 14.181], [2.29, 6.336, 14.315], [-2.857, 3.767, 14.344], [-2.107, 8.864, 14.468], [-4.798, 7.576, 14.476], [1.036, 5.61, 16.564], [-0.877, 9.414, 16.665], [-6.02, 6.884, 16.585], [-1.524, 4.311, 16.576], [-3.422, 8.106, 16.665], [0.723, 3.034, 16.585], [-1.178, 6.847, 16.613], [-3.1, 10.717, 16.628], [1.363, 8.159, 16.574], [-3.763, 5.568, 16.624], [0.161, 7.373, 18.836], [-1.765, 11.19, 18.832], [-0.5, 2.286, 18.726], [-2.401, 6.067, 18.821], [-4.353, 9.975, 18.772], [-0.172, 4.821, 18.795], [-2.088, 8.646, 18.862], [2.406, 6.108, 18.78], [-2.736, 3.527, 18.834], [-4.657, 7.366, 18.817], [-0.706, 9.071, 21.147], [-5.837, 6.532, 20.962], [-1.384, 4.006, 21.016], [-3.258, 7.794, 20.99], [1.191, 5.297, 21.012], [-1.058, 6.532, 21.102], [-2.938, 10.388, 21.021], [1.537, 7.843, 20.994], [-3.617, 5.239, 21.084], [0.893, 2.706, 20.948]]}}], "notes_on_the_results": {"notes": ["in cells 1, 2 and 3 the two interfaces together are rich in the semiconductor's anions, as the search could choose among a face's endings and add atoms; a real contact with fewer to draw on could have another barrier", "at hole barriers under 0.37 eV the Fermi level is inside r²SCAN's own valence band, whose holes may hold the barrier up", "the search could add or remove atoms at the chemical potentials given, as if from a reservoir, and the interface energy includes what that gained; had the two crystals been their only source, with pure elements left over, the same cells would give 1.24 J/m², or less if those elements reacted in turn"]}, "run_times": ["structure search with the learned potential PET-MAD, 5 runs (112 to 190 atoms): 555 to 1,595 s each on 16 vCPUs (AMD EPYC).", "r²SCAN relaxation in our DFT code, 3 runs (112 to 190 atoms): 67 to 318 s each on 16 vCPUs (AMD EPYC).", "r²SCAN single point in our DFT code (120 atoms): 201 s on 16 vCPUs (AMD EPYC).", "r²SCAN single point in our DFT code, 2 runs (112 to 190 atoms): 69 to 189 s each on 16 vCPUs (AMD EPYC, Intel Xeon)."]}